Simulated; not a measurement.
{"formula": "ZrTi2Ni4Sb4", "space_group": "I-42m", "property": "effective masses", "method": {"name": "r²SCAN without spin–orbit coupling or phonons, as the bare bands' conductivity masses, averaged over each edge's carriers at 300 K", "program": "The DFT code and BoltzTraP2 26.3.1", "known_error": "We have no test on the edges of a gap that may lie between d levels, whose masses depend strongly on the functional."}, "notes": ["A carrier's mass is the harmonic mean over directions.", "The distance to the next band is the least at one k-point, among the states within 0.1 eV of the edge.", "Spin–orbit coupling on its heavy atoms can change the masses markedly.", "Coordinates of k are in the reciprocal axes of the conventional cell."], "caution": "Some of these results are doubtful; see the notes after them.", "structure": {"cell": {"a": 5.954, "c": 11.733}, "sites": [["Zr", "2a", 0, 0, 0], ["Ti", "4d", 0, 0.5, 0.25], ["Ni", "8i", 0.2408, 0.2408, 0.1328], ["Sb", "4c", 0, 0.5, 0], ["Sb", "4e", 0, 0, 0.2635]], "relaxed_in": "r²SCAN", "starting_structure": "a calculated one from the Open Quantum Materials Database"}, "values": {"electron_mass_mₑ": 1.2, "electron_masses_by_direction_mₑ": {"in the ab plane": 2.2, "along c": 0.65}, "electron_density_of_states_mass_mₑ": 2.9, "effective_density_of_conduction_states_at_300_K_per_cm3": 1.3e+20, "conduction_bottom_at": "zone-boundary point k = (0, 0, 1)", "distance_to_the_next_conduction_band_eV": 0.0, "hole_mass_mₑ": 1.2, "hole_masses_by_direction_mₑ": {"in the ab plane": 1.1, "along c": 1.5}, "hole_density_of_states_mass_mₑ": 6.3, "effective_density_of_valence_states_at_300_K_per_cm3": 4e+20, "valence_top_at": "zone-boundary point k = (0.5, 0.5, 0)", "distance_to_the_next_valence_band_eV": 0.0}, "ground_state": {"method": "r²SCAN", "program": "dft", "energy_above_hull_meV_per_atom": 11, "magnetic_order": "none"}, "notes_on_the_results": {"notes": ["Two bands meet at the conduction bottom.", "With spin–orbit coupling the valence top is at Γ, so the holes' masses may differ from these.", "The remaining notes are on the crystal's structure and ground state.", "Without spin–orbit coupling, a narrow gap in r²SCAN of a compound of Sb, Te, Hg or Tl can be too wide as well as too narrow."]}, "run_times": {"this_property": ["r²SCAN single point with band energies, 2 runs (11 atoms, 147 k-points): 16 s (bands at 2 k-points) and 24 s (bands at 30 k-points) on 4 vCPUs (AMD EPYC).", "r²SCAN single point with band energies, 5 runs (11 atoms, 147 k-points): from 18 s (bands at 190 k-points) to 39 s (bands at 320 k-points) on 16 vCPUs (AMD EPYC), summing to 2.5 min.", "BoltzTraP2, band interpolation and Boltzmann transport (11 atoms, 9 bands, 688 irreducible k-points): 23 s on 4 vCPUs (AMD EPYC).", "Together these used 44 vCPU-minutes."]}}